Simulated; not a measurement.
{"formula": "Ba3Si5", "space_group": "Cmcm", "property": "band gap", "method": {"name": "HSE06, without phonons or spin–orbit coupling", "program": "dft", "known_error": "In our tests HSE06 closed several narrow gaps, of up to 0.3 eV, and an optical one of 0.75 eV. A zero can also be false where the real crystal has a lower symmetry."}, "structure": {"cell": {"a": 10.197, "b": 8.612, "c": 10.22}, "sites": [["Ba", "4c", 0, 0.1592, 0.25], ["Ba", "8e", 0.2881, 0, 0], ["Si", "4c", 0, 0.5832, 0.25], ["Si", "8f", 0, 0.2077, 0.5816], ["Si", "8g", 0.1711, 0.7838, 0.25]], "relaxed_in": "r²SCAN", "starting_structure": "a calculated one, made by putting other elements into a structure from the Materials Project or the Crystallography Open Database and relaxing it with the learned potential PET-OMat"}, "values": {"band_gap_eV": 0.0}, "ground_state": {"method": "r²SCAN", "program": "dft", "energy_above_hull_meV_per_atom": 2, "band_gap_eV": 0.0, "magnetic_order": "none"}, "run_times": {"this_property": ["HSE06 single point with band energies (16 atoms, 32 k-points, bands at 7 k-points): 25 s on 16 vCPUs (AMD EPYC)."]}}